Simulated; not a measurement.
{"property": "XPS core-level shifts at a defect", "host": "monoclinic ZrO₂", "formula": "ZrO2", "space_group": "P2_1/c", "defect": "Ti on a site of Zr next to an interstitial O", "symbol": "Ti_Zr–O_i(0)", "charge": 0, "series": ["Core-level shifts of Ti in monoclinic ZrO₂", "Core-level shifts of the host's atoms around a guest on a site of Zr next to an interstitial O in monoclinic ZrO₂"], "method": "Every value is calculated by DFT, and not measured, in the plane-wave PAW program VASP 6.6.1. The cell has 144 sites, on a lattice from r²SCAN in our DFT code, with one mean-value k-point, a cutoff of 410 eV and the PAW files O, Ti_sv and Zr_sv. The start is the lowest state of this charge in an earlier search of many sites, shapes and spins, in r²SCAN and HSE06. Its relaxation is in the meta-GGA r²SCAN, as a closed shell. That state's bonds, charges and core levels are used to choose at most three atoms, within 5.5 Å of the defect. On that structure, r²SCAN, the screened hybrid HSE06 and the GGA PBEsol give each one's binding energy as the difference of two total energies (ΔSCF), without and with a whole core hole. Its electron leaves the cell, the valence electrons relax, and the atoms and the other core electrons are held. The hole has no spin, and there is no spin–orbit coupling. Such an energy holds a constant of the PAW file, so only its shift is given, from a reference in the same supercell. Our own code aligns each cell with the perfect one by its far atoms' core levels, and takes out the potential of a charged defect's images, as Kumagai and Oba's point charges (Phys. Rev. B 89, 195205) in the crystal's calculated static permittivity. Bader charges are from critic2, with the smooth valence density summed in the whole density's basins, so they can differ from all-electron ones. The warm-ups start from neutral atoms' density, which in a charged cell draws a harmless warning from VASP's mixer (BRMIX).", "definitions": "A positive shift is to a higher binding energy. It's that between two peaks of one sample, with one Fermi level, in the limit of few defects. A defect that moves the Fermi level also moves all the peaks together, which isn't counted. A charged defect's own potential is counted, with no screening by free carriers or by a nearby defect of the other sign. The initial-state part is from the Kohn–Sham core level in the ground state, and the screening part is the rest, which is negative where the electrons screen the hole better than at the reference. The final state is the one that an SCF with a closed shell reached, and there are no satellites, widths or intensities. Few atoms lie beside a dilute defect, so a shift doesn't show that its peak could be seen. A small v is a vacancy.", "lab_check": "This method missed its lab check, whose mark was a mean miss of 25%. On 36 shifts of a host's atom with one or two known bonds changed, r²SCAN's mean miss was 0.63 eV, or 56% of the measured shifts' mean size (59% in HSE06 and 52% in PBEsol). Of the 34 that were measured at 0.3 eV or more, it gave 33 the right sign and 1 almost no shift, but it gave the smaller shift of Si–H in silicon the wrong sign. All are lines of O, C, Si, Ge or As, so no metal's line was checked, and none was measured at a lone defect in a bulk crystal. They are of the same bond at a surface, at an interface or in a film, where its strain, screening and charge differ. Our shift was too large in 13 of the 14 where our defect was charged (mostly O–H), and too small in 15 of the 22 where it was neutral. On 6 shifts between two forms of a guest, mostly in heavily doped or implanted samples, r²SCAN's mean miss was 2.55 eV (89%), with every sign right. Most of that miss is from two shifts in SiO₂ between forms of opposite charge, which it made about 2.5 times too large.", "known_error": "In our tests in r²SCAN, a cell about twice as large moved 35 shifts at 16 charged defects by a mean 0.02 eV (1.5% of their mean size) and at most 0.08, and 12 shifts at 6 neutral ones by a mean 0.04 eV (6%) and at most 0.15, at a deep defect in silicon. A cutoff of 600 eV with harder PAW files for the light elements moved 20 shifts by a mean 0.01 eV (0.7%). Like atoms' core levels in the perfect cells differ by up to 0.04 eV, and mostly by under 0.01, so a shift of under 0.1 eV means little. Searching 61 defects again, with three times the random moves, found a lower state at 7 of their 183 stable charges (4%).", "lines": [{"line": "Ti 2p", "atom": "Ti1", "which": "the defect's own Ti", "neighbours_in_r²SCAN": "7 O at 1.88 to 2.35 Å", "Bader_charge_in_r²SCAN_e": 2.3, "against": "the line of Ti_Zr(0) in the same crystal", "shift_eV": {"r²SCAN": 0.0, "HSE06": 0.0, "PBEsol": 0.01}, "agreement_between_methods": "The three methods agree that it's within 0.1 eV of zero. They span 0.01 eV.", "parts_in_r²SCAN_eV": {"initial_state": 0.04, "screening": -0.04}, "alignment_and_images_included_in_r²SCAN_eV": 0.05, "reference_sites_in_r²SCAN": [{"neighbours": "7 O at 1.88 to 2.33 Å", "Bader_charge_e": 2.31}]}, {"line": "O 1s", "atom": "O2", "which": "part of the defect itself, on no site of O's own or sharing one", "neighbours_in_r²SCAN": "1 O at 1.48 Å and 3 Zr at 2.12 to 2.71 Å", "Bader_charge_in_r²SCAN_e": -0.67, "against": "the mean line of O's sites in the perfect crystal", "shift_eV": {"r²SCAN": 1.99, "HSE06": 2.09, "PBEsol": 1.92}, "agreement_between_methods": "The three methods agree on the sign. They span 0.17 eV, or 8% of their mean size.", "parts_in_r²SCAN_eV": {"initial_state": 1.88, "screening": 0.11}, "alignment_and_images_included_in_r²SCAN_eV": 0.0, "reference_sites_in_r²SCAN": [{"share": 0.5, "neighbours": "4 Zr at 2.15 to 2.27 Å", "Bader_charge_e": -1.36, "shift_from_the_mean_eV": 0.22}, {"share": 0.5, "neighbours": "3 Zr at 2.05 to 2.16 Å", "Bader_charge_e": -1.3, "shift_from_the_mean_eV": -0.22}]}, {"line": "Zr 3d", "atom": "Zr10", "which": "the Zr whose bonds the defect changes most, or one of several such, which is on or near a site of its own, 2.2 Å from the nearest part of the defect", "neighbours_in_r²SCAN": "8 O at 2.08 to 2.29 Å", "Bader_charge_in_r²SCAN_e": 2.66, "against": "the line of Zr in the perfect crystal", "shift_eV": {"r²SCAN": 0.14, "HSE06": 0.17, "PBEsol": 0.1}, "agreement_between_methods": "The three methods don't settle the sign, as at least one is within 0.1 eV of zero. They span 0.07 eV, or 51% of their mean size.", "parts_in_r²SCAN_eV": {"initial_state": 0.21, "screening": -0.07}, "alignment_and_images_included_in_r²SCAN_eV": 0.0, "reference_sites_in_r²SCAN": [{"neighbours": "7 O at 2.05 to 2.27 Å", "Bader_charge_e": 2.66}]}], "structure_in_r²SCAN": {"shape": "One Ti lies on a 7-fold site of Zr, with 7 O at 1.88 to 2.35 Å. One O lies between the sites, with 1 O at 1.48 Å and 3 Zr at 2.12 to 2.71 Å. Those two atoms are 2.91 Å apart.", "largest_force_eV_per_Å": 0.03, "triplet_above_the_closed_shell_at_this_structure_and_k_point_eV": 3.47, "nearest_and_most_shifted_atoms": {"columns": "atom, x, y and z (Å from the defect's middle), Bader charge (e), and initial-state shift (eV; O 1s, Ti 2p and Zr 3d) from its own site in the perfect crystal, or for one of the defect's own atoms from its reference", "rows": ["Ti1 -0.810 -1.103 -0.491 +2.30 +0.04", "O2 0.810 1.103 0.491 -0.67 +1.88", "O3 1.022 -0.071 -0.381 -0.70 +2.66", "O4 0.408 -2.388 -1.126 -1.21 +0.47", "O5 -2.250 -2.054 0.478 -1.30 +0.23", "O6 -1.330 0.420 -1.755 -1.31 +0.10", "O7 0.010 -1.581 1.343 -1.25 +0.12", "O8 -1.859 -2.028 -2.063 -1.31 +0.18", "Zr9 2.251 1.741 -0.928 +2.65 +0.03", "Zr10 1.728 -0.484 1.751 +2.66 +0.21", "O11 -1.832 0.564 0.809 -1.32 -0.16", "O12 0.440 0.759 2.804 -1.27 -0.23", "O13 0.575 2.920 -1.299 -1.29 -0.07", "O14 3.340 0.587 0.758 -1.36 -0.04", "O15 0.107 3.538 1.446 -1.29 +0.00", "Zr16 -1.079 2.031 2.196 +2.67 +0.10"]}, "references": {"Ti_Zr(0)": "One Ti lies on a 7-fold site of Zr, with 7 O at 1.88 to 2.33 Å."}, "primitive_cell_Å": ["5.1534 0.0000 -0.0098", "0.0000 5.2249 0.0000", "-0.8617 0.0000 5.2606"], "supercell_matrix": [[-1, -2, -1], [1, -2, 1], [-2, 1, 1]], "nearest_image_Å": 12.5}, "run_times": ["r²SCAN relaxation in VASP, with core levels and a triplet's single point, 2 runs (144 to 145 atoms): 872 to 1,932 s each on 16 vCPUs (AMD EPYC).", "r²SCAN relaxation of the perfect cell in VASP, with core levels and Bader charges (144 atoms): 405 s on 16 vCPUs (AMD EPYC).", "r²SCAN single point in VASP, and its Bader charges in critic2, 3 runs (144 to 145 atoms): 215 to 312 s each on 16 vCPUs (AMD EPYC).", "r²SCAN single points without a core hole and with each, in VASP, from a semilocal warm-up, 4 runs (144 to 145 atoms): 577 to 1,931 s each on 16 vCPUs (AMD EPYC).", "HSE06 single point without a core hole, in VASP, from a semilocal warm-up, 3 runs (144 to 145 atoms): 667 to 1,351 s each on 16 vCPUs (AMD EPYC, Intel Xeon).", "HSE06 single point with a core hole, in VASP, from a semilocal warm-up, 7 runs (144 to 145 atoms): 859 to 10,955 s each on 16 vCPUs (AMD EPYC, Intel Xeon).", "PBEsol single points without a core hole and with each, in VASP, from a semilocal warm-up, 4 runs (144 to 145 atoms): 239 to 837 s each on 16 vCPUs (AMD EPYC, Intel Xeon).", "PBEsol single point without a core hole, in VASP, from a semilocal warm-up (144 atoms): 140 s on 16 vCPUs (AMD EPYC)."]}